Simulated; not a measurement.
{"formula": "TiNbSb", "space_group": "I4/mmm", "property": "electric field gradients and quadrupole couplings", "method": {"name": "r²SCAN", "program": "dft", "known_error": "In our tests on 74 crystals, none a known magnet or with a U, 83 quadrupole couplings lay typically 10% from the measured ones, but small ones can be far off, and in four salts with nearly degenerate d orbitals Fe's Mössbauer splittings were mostly 1.6 to 3 times too large."}, "notes": ["The gradients are for atoms at rest. Vzz is the tensor's principal value of largest size. A coupling is the size of eQVzz/h, for the isotope's tabulated quadrupole moment Q (Stone, IAEA, INDC(NDS)-0833, 2021).", "Spin–orbit coupling is left out, which can move the gradients at and beside Sb. In our tests it moved some heavy elements' by next to nothing, and Bi's in Bi₂Se₃ by over half.", "The gradients are those of the magnetic state, whose order, uneven filling of the orbitals or slight distortion can give a site a gradient or an asymmetry that the structure's symmetry forbids. Where it makes a site's atoms differ, the largest is given. An NQR line leaves out the hyperfine field of that order, which would split it."], "caution": "Some of these results are doubtful; see the notes after them.", "structure": {"cell": {"a": 4.049, "c": 14.375}, "sites": [["Ti", "4e", 0, 0, 0.1579], ["Nb", "4c", 0, 0.5, 0], ["Sb", "4e", 0, 0, 0.3528]], "relaxed_in": "r²SCAN", "starting_structure": "a guess, made by putting other elements into a known structure and scaling its cell"}, "values": {"sites": {"Ti": {"Vzz_1e21_V_per_m2": -3.09, "asymmetry": 0.18, "isotope": "49Ti", "quadrupole_coupling_size_MHz": 18.4, "highest_NQR_line_MHz": 3.94}, "Nb": {"Vzz_1e21_V_per_m2": -10.0, "asymmetry": 0.06, "isotope": "93Nb", "quadrupole_coupling_size_MHz": 77.5, "highest_NQR_line_MHz": 12.9}, "Sb": {"Vzz_1e21_V_per_m2": -2.56, "asymmetry": 0.13, "Vzz_axis": "along c (towards a neighbouring Ti)", "isotope": "121Sb", "quadrupole_coupling_size_MHz": 33.6, "highest_NQR_line_MHz": 10.0}}}, "ground_state": {"method": "r²SCAN", "program": "dft", "energy_above_hull_meV_per_atom": 15, "magnetic_order": "antiferromagnetic"}, "notes_on_the_results": {"notes": ["By Löwdin's projections, Sb's p orbital along the axis of Vzz holds 1.29 electrons, and the two across it 1.26 each on average. These counts move charge from anions to cations, so they compare only between sites with like neighbours, and to about 0.03 electron. In our tests an imbalance of under 0.2 electron followed the gradient poorly.", "At Ti and Nb, a coarser mesh of k-points may change the gradient by up to a quarter, or by 0.04 × 10²¹ V/m² where it is small.", "The remaining notes are on the crystal's structure and ground state.", "Only some starts reach its moments, and DFT often gives such a metal moments that the real one lacks, so this one's may not be real."]}, "run_times": {"this_property": ["r²SCAN single point with electric field gradients, 2 runs (12 atoms, spin-polarised): 56 s (420 k-points) and 1.9 min (864 k-points) on 16 vCPUs (AMD EPYC).", "r²SCAN single point (12 atoms, 400 k-points, spin-polarised): 54 s on 16 vCPUs (AMD EPYC).", "Together these used 59 vCPU-minutes."]}}